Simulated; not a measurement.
{"formula": "Ta15W", "space_group": "Pm-3m", "property": "relaxed structure and formation energy", "method": {"name": "r²SCAN", "program": "dft", "known_error": "On alloys and other crystals with few anions or none in our tests, it missed measured formation enthalpies by 0.05 eV per atom and volumes by 1.5% on average. Its competing phases and elements may have used any of our builds. Put on one zero, their energies agreed within 0.13 meV per atom in nine of ten, but about one magnetic run in fifty ended in another state."}, "notes": ["A learned potential took the relaxation's first steps, and DFT finished it. No distortion of lower symmetry was looked for, except any that an order of spins or orbitals brings, so the crystal may be unstable against one.", "The values with spin–orbit coupling rest on a further run, with no atom moved. All the others leave it out.", "The hull is built from a list of measured and predicted phases of these elements, in the same method. Most of those were relaxed by a learned potential and then loosely by DFT, which in a few left the potential's cell as it was.", "In our tests the cohesive energies of 22 transition metals missed by 0.4 eV per atom on average, and a compound carries its elements' errors in proportion.", "The states at the Fermi level are averaged over about 0.1 eV.", "A label such as Ta1 counts that element's sites, in the structure's order.", "The formation energy is relative to bcc Ta and bcc W.", "Our list of phases has no other structure of this formula, so none was compared."], "structure": {"cell": {"a": 6.59}, "sites": [["Ta", "1a", 0, 0, 0], ["Ta", "3c", 0, 0.5, 0.5], ["Ta", "3d", 0.5, 0, 0], ["Ta", "8g", 0.2528, 0.2528, 0.2528], ["W", "1b", 0.5, 0.5, 0.5]], "relaxed_in": "r²SCAN", "before_relaxation": {"source": "a guess, made by putting other elements into another crystal's structure, and relaxing or resizing it with learned potentials", "space_group": "Pm-3m", "cell": {"a": 6.599}, "sites": [["Ta", "1a", 0, 0, 0], ["Ta", "3c", 0, 0.5, 0.5], ["Ta", "3d", 0.5, 0, 0], ["Ta", "8g", 0.2527, 0.2527, 0.2527], ["W", "1b", 0.5, 0.5, 0.5]]}}, "values": {"formation_energy_eV_per_atom": -0.01, "energy_above_hull_meV_per_atom": 13, "cohesive_energy_eV_per_atom": 7.97, "band_gap_eV": 0.0, "states_at_fermi_level_per_eV_per_atom": 1.2, "unenhanced_sommerfeld_coefficient_mJ_per_K2_per_mol_of_atoms": 2.82, "density_g_per_cm3": 16.82, "volume_Å3_per_atom": 17.89, "magnetic_order": "none", "formation_energy_with_spin_orbit_eV_per_atom": -0.01, "band_gap_with_spin_orbit_eV": 0.0, "states_at_fermi_level_with_spin_orbit_per_eV_per_atom": 1.23, "dimensions_of_bonding": 3, "is_polar": false, "nearest_neighbours_Å": {"Ta–W": 2.82, "Ta–Ta": 2.84}, "neighbours": {"Ta1": "14 Ta (8 at 2.89 and 6 at 3.29 Å)", "Ta2": "12 Ta (8 at 2.84 and 4 at 3.29 Å) and 2 W at 3.29 Å", "Ta3": "14 Ta (8 at 2.86 and 6 at 3.29 Å)", "Ta4": "1 W at 2.82 Å and 13 Ta (7 at 2.84 to 2.89 and 6 at 3.26 to 3.33 Å)", "W": "14 Ta (8 at 2.82 and 6 at 3.29 Å)"}, "lowest_mixture_of_other_formulas": [{"formula": "Ta", "space_group": "P-42_1m", "share_of_atoms": 0.75, "formation_energy_eV_per_atom": -0.01, "lies_below_the_elements_reference": true, "structure_is_from": "the Materials Project"}, {"formula": "Ta3W", "space_group": "Immm", "share_of_atoms": 0.25, "formation_energy_eV_per_atom": -0.064, "structure_is_from": "Alexandria"}], "energy_above_that_mixture_meV_per_atom": 13}, "notes_on_the_results": {"notes": ["The relaxed crystal is itself among the listed phases, one built by analogy with a form of TaWMo₁₄.", "No lower state came from starting with parallel or opposed spins."]}, "run_times": {"relaxation_and_ground_state": ["The learned potential PET-MAD, first guess at the structure, which DFT may not use (16 atoms): 13 s on 4 vCPUs (Intel Xeon).", "r²SCAN single point, 19 runs (16 atoms): from 10 s (32 k-points, spin-polarised) to 32 s (686 k-points) on 4 vCPUs (AMD EPYC), summing to 5.7 min.", "r²SCAN relaxation (16 atoms, 128 k-points, 5 steps): 8 s on 16 vCPUs (AMD EPYC).", "r²SCAN single point with band energies (16 atoms, 256 k-points, bands at 48 k-points): 12 s on 16 vCPUs (AMD EPYC).", "r²SCAN single point with density of states (16 atoms, 5×5×5 k-mesh, 10×10×10 k-mesh for the density of states): 12 s on 16 vCPUs (AMD EPYC).", "r²SCAN+SOC single point with density of states (16 atoms, 5×5×5 k-mesh, 10×10×10 k-mesh for the density of states): 24 s on 16 vCPUs (AMD EPYC).", "Together these used 39 vCPU-minutes."]}}